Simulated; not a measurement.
{"formula": "Na4AgF5", "space_group": "Immm", "property": "electric field gradients and quadrupole couplings", "method": {"name": "r²SCAN", "program": "dft", "known_error": "In our tests on 74 crystals, 83 quadrupole couplings of various elements lay typically 10% from the measured ones, and within 25% four times in five, though small ones can be far off."}, "notes": ["The gradients are for atoms at rest. Vzz is the tensor's principal value of largest size. A coupling is the size of eQVzz/h, for the isotope's tabulated quadrupole moment Q (Stone, IAEA, INDC(NDS)-0833, 2021). A site's number counts its element's sites in the structure's order.", "The remaining notes are on the crystal's structure and ground state.", "r²SCAN puts Cu's and Ag's filled d levels too high, so such a compound's gap is typically 1 to 2 eV too narrow, and can close."], "caution": "Some of these results are doubtful; see the notes after them.", "structure": {"cell": {"a": 3.266, "b": 4.675, "c": 16.746}, "sites": [["Na", "4i", 0, 0, 0.2043], ["Na", "4i", 0, 0, 0.3977], ["Ag", "2a", 0, 0, 0], ["F", "2d", 0.5, 0, 0.5], ["F", "4j", 0.5, 0, 0.1116], ["F", "4j", 0.5, 0, 0.3012]], "relaxed_in": "r²SCAN", "starting_structure": "a calculated one, made by putting other elements into a structure from the Materials Project or the Crystallography Open Database and relaxing it with the learned potential PET-OMat"}, "values": {"sites": {"Na1": {"Vzz_1e21_V_per_m2": 0.37, "asymmetry": 0.37, "Vzz_axis": "along b (towards a neighbouring F)", "isotope": "23Na", "quadrupole_coupling_size_MHz": 0.93, "highest_NQR_line_MHz": 0.475}, "Na2": {"Vzz_1e21_V_per_m2": -0.059, "asymmetry": 0.83, "Vzz_axis": "along c", "isotope": "23Na", "quadrupole_coupling_size_MHz": 0.149, "highest_NQR_line_MHz": 0.082}, "Ag": {"Vzz_1e21_V_per_m2": 4.01, "asymmetry": 0.57}, "F1": {"Vzz_1e21_V_per_m2": 5.3, "asymmetry": 0.01}, "F2": {"Vzz_1e21_V_per_m2": -1.53, "asymmetry": 0.89}, "F3": {"Vzz_1e21_V_per_m2": 0.07, "asymmetry": 0.89}}}, "ground_state": {"method": "r²SCAN", "program": "dft", "energy_above_hull_meV_per_atom": 15, "magnetic_order": "none"}, "notes_on_the_results": {"notes": ["Where the asymmetry is near 1, Vzz's sign and axis say little."]}, "run_times": {"this_property": ["r²SCAN single point with electric field gradients (10 atoms, 336 k-points): 24 s on 4 vCPUs (Intel Xeon)."]}}